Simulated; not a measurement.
{"step": "Si–H → bare Si + H in a nearby bond, in a cell of charge +1", "site": "a dangling bond on Si, backed by two Si and one O", "place": "0.4 Å into the Si from interface 1, the upper (001) face of Si under HfO₂", "stack": "HfO₂ on Si(001)", "series": ["H that leaves one passivated site, to end in a nearby bond (at H113, a dangling bond on Si, backed by two Si and one O) in a stack of HfO₂ on Si(001), by the charge", "the step X–H → bare X + H in a nearby bond, in a cell of charge +1 (X is the site's own atom), at the dangling bonds in a stack of HfO₂ on Si(001)"], "model": "The clean cell has 237 atoms and is 10.9 × 10.9 Å in the plane. It repeats 17 Å of Si and 14 Å of amorphous HfO₂, with no vacuum. The cell is a periodic stack of 17 Å of Si(001), at its own r²SCAN lattice in the plane, and 14 Å of amorphous HfO₂, of about 10.0 g/cm³. The channel's two faces have 24 Si–O and 4 Si–H bonds, and 2 Si–Si between their own atoms. The film has just enough oxygen to close every shell. The learned potentials NEP89 and PET-MAD melted the film and cooled it over about 160 ps, with restraints that kept the faces' chosen bonds, the layers and a small dipole, and kept it from crystallising. It was chosen from several such quenches for a clean gap and a weak field in the channel, in r²SCAN. r²SCAN made and undid 24 defects in it, to let it settle, and relaxed its atoms and its period. A real interface has many local structures, and this is only one model.", "method": "Plane-wave PAW DFT in our DFT code, with waves that fade out about a cutoff of 510 eV and end at 561, the one k-point (¼, ¼, ¼) and 0.01 eV of Gaussian smearing. A model of springs sketched routes for this step, with its possible partners and the sides from which they meet. A learned potential followed those, and proposed 4 routes. The meta-GGA r²SCAN took a single point at each one's top, and relaxed the ends of each, with all atoms free in a fixed lattice. It ran a climbing-image nudged elastic band of five inner images on 2 of them, and the one with about the lowest top is given, with a preference for the named bonds and for low ends. The screened hybrid HSE06 then relaxed that route's ends and band again. The values in the double range-separated hybrid HISS are single points on HSE06's structures. A charge's periodic images are removed by this study's own solution of Komsa and Pasquarello's model for layered dielectrics. A band edge is the bulk's in the same functional, lined up by the potential in its layer. Every functional's start, top and end were solved with a search for lower electronic states. This is one step at one site of one model, and another mechanism can be lower. The energies have no vibrations, tunnelling or temperature.", "known_errors": "Against 10 measured activation energies of H₂'s reaction with dangling bonds and of the H's loss, with zero-point terms, HSE06 was 0.35 eV off on average (16% of their size). That missed our marks, but beat predicting no change between like cases. The others' mean misses were: HISS 0.36 eV (17%), r²SCAN 0.39 eV (18%). At the Si and Ge of a channel, its barriers counted from H₂ in the gas were on average 0.33 eV too low (21%), and its energies to free an H atom 0.48 eV too high (18%). Some of the measured barriers count from H₂ dissolved in the oxide, which could move that first error by 0.1 eV (6%) either way. Those are all in Si, SiGe, SiC or SiO₂, and no other material's, passivant's or step's energy was checked. This stack's HSE06 barrier for holes from Si into amorphous HfO₂, as a mean over its interfaces, is 0.20 eV (8%) under the median of 6 laboratories' measurements, which span 0.6 eV. This stack's HSE06 barrier for electrons from the valence edge of Si into amorphous HfO₂, as a mean over its interfaces, is 0.07 eV (2%) under one laboratory's measurement. In 162 cases drawn at random, a wider search from another seed found a top over 0.1 eV lower in r²SCAN for 11, by up to 1.05 eV (65% of its barrier). In 124 cases, VASP's r²SCAN barrier on the same structures differed by 0.01 eV on average (0.9%).", "notes": ["In HSE06, HISS and r²SCAN the start has a hole in the stack's own bands, or on atoms further from the site. Its energy then may depend on this thin cell, so no barrier or reaction energy uses it."], "conventions": "The reaction energy is the end's less the start's. Each is this route's own local minimum, with the reactants or the products side by side, and their lowest form can lie well under it. Atoms keep their numbers in the clean stack, but for added ones and the site's own H, which follow those, and z runs across the layers. Each near atom is given in one periodic image, so a bond may cross the cell's edge. An IAO charge is an atom's charge in our DFT code's intrinsic atomic orbitals. This thin cell's gap is wider than the bulk's, so it can hold a carrier on atoms that it would leave in a thick layer.", "bonds_in_HSE06": {"broken": ["Si93–Si103", "Si102–H238"], "formed": ["Si93–H238", "Si103–H238"]}, "reverse_barrier_eV": {"HSE06": 0.9, "HISS": 1.04, "r²SCAN": 0.85}, "eV over the neutral passivated site alone and a hole at the valence edge of Si": {"top": {"HSE06": 2.5, "HISS": 2.48, "r²SCAN": 2.63}, "end": {"HSE06": 1.6, "HISS": 1.44, "r²SCAN": 1.78}}, "paths": {"HSE06": {"distance_along_it_angstrom": [0.0, 0.84, 1.53, 2.07, 2.84, 3.57, 4.35], "uncorrected_energy_eV": [0.0, 0.4, 1.57, 1.73, 2.33, 1.64, 1.43], "lengths_angstrom": {"Si93–Si103": [2.4, 2.42, 2.42, 2.41, 2.6, 2.98, 3.13], "Si93–H238": [3.2, 2.71, 2.13, 1.74, 1.57, 1.61, 1.59], "Si102–H238": [1.48, 1.48, 1.49, 1.59, 2.01, 2.68, 3.12], "Si103–H238": [4.11, 3.35, 2.95, 2.74, 2.06, 1.64, 1.64]}}, "r²SCAN": {"distance_along_it_angstrom": [0.0, 0.77, 1.57, 2.11, 2.88, 3.59, 4.38], "uncorrected_energy_eV": [0.0, 0.31, 1.71, 1.85, 2.44, 1.82, 1.59], "lengths_angstrom": {"Si93–Si103": [2.4, 2.42, 2.42, 2.4, 2.6, 2.98, 3.13], "Si93–H238": [3.2, 2.77, 2.11, 1.74, 1.57, 1.61, 1.6], "Si102–H238": [1.48, 1.48, 1.49, 1.59, 2.04, 2.67, 3.14], "Si103–H238": [4.11, 3.4, 2.92, 2.71, 2.04, 1.64, 1.63]}}}, "hydrogen's_vibrations_in_r²SCAN": {"moving_atoms_with_all_others_held": ["H238"], "harmonic_modes_per_cm": {"start": [629, 755, 2181], "top": ["793i", 663, 1739], "end": [598, 808, 1886]}, "zero_point_energy_to_add_eV": {"barrier": {"H": -0.072, "D": -0.051}, "reverse_barrier": {"H": -0.055, "D": -0.039}, "reaction_energy": {"H": -0.017, "D": -0.012}}}, "rates": {"about": "Estimates as (kT/h) exp(−barrier/kT), with any zero-point term above, and with no entropy or tunnelling. They are for atoms that already lie as at that end, so the supply of a reactant isn't in them. A barrier under 0.15 eV has none, nor has a path with no top between its ends, or an end that is held or that lies over a dip. The isotope ratio is from the harmonic partition functions of the modes above. An error of 0.1 eV is a factor of 18 at 125 °C, and of 6 at 400 °C.", "reverse at 125 °C": {"log10_per_second": {"HSE06": 2.2, "HISS": 0.5, "r²SCAN": 2.9}, "spread_in_decades": 2.4, "rate_over_that_with_D_for_every_moving_H": 1.8}, "reverse at 400 °C": {"log10_per_second": {"HSE06": 6.8, "HISS": 5.8, "r²SCAN": 7.2}, "spread_in_decades": 1.4, "rate_over_that_with_D_for_every_moving_H": 1.5}}, "electrons_in_HSE06": {"gap of Si, eV": 1.13, "start": {"iao_charges": {"H238": -0.1, "Si102": 0.69, "Si93": -0.14, "Si103": 1.07}, "hirshfeld_spins": {"Si95": 0.03, "Si104": 0.03, "Si77": 0.02, "Si86": 0.02}}, "top": {"iao_charges": {"H238": 0.04, "Si102": 0.59, "Si93": -0.03, "Si103": 1.12}, "hirshfeld_spins": {"Si102": 0.54, "Si93": 0.09}, "localised orbitals over the valence edge of Si": [{"eV": -0.66, "spin": "up", "filling": 1.0, "largest_shares": {"Si102": 0.16, "Si94": 0.04, "Si93": 0.04, "Si86": 0.04}}, {"eV": 0.89, "spin": "down", "filling": 0.0, "largest_shares": {"Si102": 0.29, "Si93": 0.11, "H238": 0.07, "Si85": 0.05}}]}, "end": {"iao_charges": {"H238": -0.17, "Si102": 0.55, "Si93": 0.15, "Si103": 1.26}, "hirshfeld_spins": {"Si102": 0.55, "Si93": 0.1}, "localised orbitals over the valence edge of Si": [{"eV": -0.66, "spin": "up", "filling": 1.0, "largest_shares": {"Si102": 0.17, "Si93": 0.04, "Si94": 0.04, "Si86": 0.04}}, {"eV": 0.88, "spin": "down", "filling": 0.0, "largest_shares": {"Si102": 0.32, "Si93": 0.13, "Si94": 0.06}}]}}, "ends_in_HSE06": {"start": [{"atom": "H238", "bonds_angstrom": {"Si102": 1.481}}, {"atom": "Si102", "bonds_angstrom": {"H238": 1.481, "O107": 1.663, "Si93": 2.361, "Si94": 2.361}, "bond_angles_degrees": [107.2, 107.6, 108.5, 110.2, 110.7, 112.7]}, {"atom": "Si93", "bonds_angstrom": {"Si102": 2.361, "Si85": 2.377, "Si88": 2.388, "Si103": 2.403}, "bond_angles_degrees": [98.8, 106.3, 109.0, 109.0, 115.7, 116.5]}, {"atom": "Si103", "bonds_angstrom": {"O114": 1.63, "O105": 1.681, "Si93": 2.403, "Si92": 2.442}, "bond_angles_degrees": [102.3, 103.0, 104.9, 105.1, 119.6, 119.7]}], "end": [{"atom": "H238", "bonds_angstrom": {"Si93": 1.595, "Si103": 1.639}, "bond_angles_degrees": [151.2]}, {"atom": "Si102", "bonds_angstrom": {"O107": 1.652, "Si93": 2.342, "Si94": 2.349}, "bond_angles_degrees": [98.6, 111.0, 113.5]}, {"atom": "Si93", "bonds_angstrom": {"H238": 1.595, "Si102": 2.342, "Si85": 2.355, "Si88": 2.362}, "bond_angles_degrees": [97.0, 103.3, 104.2, 112.8, 114.9, 123.8]}, {"atom": "Si103", "bonds_angstrom": {"O114": 1.59, "O105": 1.632, "H238": 1.639, "Si92": 2.379}, "bond_angles_degrees": [97.7, 101.8, 103.3, 110.5, 111.5, 127.3]}]}, "near_atoms_in_HSE06_angstrom": {"start": {"H238": [1.73, -1.11, 1.02], "Si93": [-0.05, 0.09, -1.36], "Si102": [1.04, -1.65, -0.18], "Si103": [-1.5, 1.26, 0.15], "O114": [-0.92, 1.81, 1.57], "O105": [-2.62, 0.08, 0.57], "O107": [-0.01, -2.83, 0.34], "O177": [-0.65, -0.93, 3.11], "Si88": [1.35, 1.43, -2.75], "Si85": [-1.36, -1.24, -2.82], "Hf163": [0.21, 1.0, 3.53], "O115": [0.32, 3.72, 0.37], "Si98": [-3.74, -0.98, -0.08], "Si94": [2.6, -2.62, -1.66], "Si92": [-2.72, 2.78, -1.33], "Si101": [-1.1, -3.95, -0.2], "O199": [1.88, -0.17, 3.73], "O139": [1.45, -3.05, 2.94], "Hf154": [-0.66, 4.05, 2.11], "O110": [4.22, 1.46, 1.26], "Hf146": [3.48, 0.91, 3.03], "O227": [3.94, -1.11, 2.83], "Si78": [2.72, 0.12, -4.17], "Si77": [-0.06, -2.51, -4.34], "Si86": [1.35, -3.9, -3.14], "O108": [3.95, -3.53, 1.07], "O192": [-2.73, 3.95, 2.63], "Si97": [3.68, -4.23, -0.39], "Si100": [-4.66, 3.67, -0.3]}, "top, those over 0.1 Å from the start": {"H238": [0.0, 0.0, 0.0], "Si93": [-0.06, 0.09, -1.56], "Si88": [1.42, 1.49, -2.8], "Si85": [-1.44, -1.34, -2.86]}, "end, those over 0.1 Å from the start": {"H238": [-0.52, 0.93, -0.64], "Si93": [0.16, -0.12, -1.64], "Si103": [-1.8, 1.45, 0.24], "O114": [-1.13, 1.93, 1.6], "Si88": [1.44, 1.44, -2.87], "Si85": [-1.42, -1.32, -2.91], "Si92": [-2.81, 2.81, -1.43]}}, "other_routes_in_r²SCAN": ["Its top lies 0.02 eV over the given one's."], "run_times": ["r²SCAN relaxation in our DFT code (237 atoms): 120 s on 16 vCPUs (AMD EPYC).", "r²SCAN single point with a search for lower states in our DFT code, 4 runs (237 atoms): 243 to 445 s each on 16 vCPUs (AMD EPYC, Intel Xeon).", "sketches of the reaction's routes from a model of springs: 5 s on 2 vCPUs (AMD EPYC).", "searches for saddles and their ends with a learned potential, and not DFT (237 atoms): 45 s on one shared H100.", "r²SCAN single point in our DFT code, 4 runs (237 atoms): 113 to 141 s each on 16 vCPUs (AMD EPYC, Intel Xeon).", "r²SCAN relaxation of a reaction's end in our DFT code, 8 runs (237 atoms): 238 to 912 s each on 16 vCPUs (AMD EPYC 9755, Intel Xeon).", "r²SCAN elastic band in our DFT code, 2 runs (237 atoms): 2,556 to 2,916 s each on 32 vCPUs (AMD EPYC, Intel Xeon).", "HSE06 relaxation in our DFT code (237 atoms): 712 s on 16 vCPUs (AMD EPYC).", "HSE06 single point with a search for lower states in our DFT code, 4 runs (237 atoms): 1,194 to 3,210 s each on 32 vCPUs (AMD EPYC, AMD EPYC 9755, Intel Xeon).", "HSE06 relaxation of a reaction's end in our DFT code, 2 runs (237 atoms): 579 to 853 s each on 32 vCPUs (AMD EPYC).", "HSE06 elastic band in our DFT code (237 atoms): 289 s on one H100.", "HISS single point with a search for lower states in our DFT code, 4 runs (237 atoms): 1,365 to 1,851 s each on 32 vCPUs (AMD EPYC).", "r²SCAN displacements of hydrogen in our DFT code, 3 runs (237 atoms): 600 to 907 s each on 16 vCPUs (Intel Xeon)."]}